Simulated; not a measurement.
{"formula": "LaGaO3", "space_group": "R-3c", "property": "electronic permittivity and Born charges", "method": {"name": "HSE06 perturbation theory, with the ions held, on the structure from r²SCAN", "program": "dft", "known_error": "In our tests of HSE06 on 19 crystals without moments, the electronic permittivity was typically 2% from the measured one, and at worst 35% too low."}, "notes": ["The indices and the reflectance, at normal incidence, hold well below the gap and above the vibrations, and the polarisability is by Clausius and Mossotti's relation. A single permittivity is a mean over directions, and the single index and the reflectance follow from the mean electronic permittivity. The principal indices are listed lowest first, and the birefringence is their spread.", "Tensors have x along a and y in the plane of a and b, and a Born tensor is that of the atom at its site's listed position, with a row for each direction of the field.", "The structure's stability wasn't tested in HSE06.", "The remaining notes are on the crystal's structure and ground state.", "The gap in r²SCAN is typically 20 to 30% too narrow, by our tests."], "structure": {"cell": {"a": 5.531, "c": 13.351}, "sites": [["La", "6a", 0, 0, 0.25], ["Ga", "6b", 0, 0, 0], ["O", "18e", 0.4389, 0, 0.25]], "relaxed_in": "r²SCAN", "starting_structure": "a calculated one from the Materials Project"}, "values": {"electronic_permittivity": 4.34, "refractive_index": 2.08, "principal_refractive_indices": [2.054, 2.099, 2.099], "birefringence": 0.045, "reflectance_below_the_gap": 0.124, "electronic_polarisability_Å3_per_formula_unit": 7.42, "electronic_permittivity_tensor": [[4.41, 0, 0], [0, 4.41, 0], [0, 0, 4.22]], "born_charges_e": [{"site": "La", "mean": 4.25, "tensor": [[4.39, 0, 0], [0, 4.39, 0], [0, 0, 3.97]]}, {"site": "Ga", "mean": 3.35, "tensor": [[3.39, 0.11, 0], [-0.11, 3.39, 0], [0, 0, 3.26]]}, {"site": "O", "mean": -2.53, "tensor": [[-2.56, 0, 0], [0, -2.62, -0.22], [0, -0.23, -2.41]]}]}, "ground_state": {"method": "r²SCAN", "program": "dft", "energy_above_hull_meV_per_atom": 0, "magnetic_order": "none"}, "run_times": {"this_property": ["HSE06 single point (10 atoms, 3×3×3 k-mesh): 8 s on 16 vCPUs (AMD EPYC).", "HSE06 DFPT permittivity and Born charges with their ground state (10 atoms, 3×3×3 k-mesh): 82 s on 16 vCPUs (AMD EPYC).", "Together these used 24 vCPU-minutes."]}}